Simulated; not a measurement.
{"formula": "EuHP4O12", "space_group": "P-1", "property": "effective masses", "method": {"name": "r²SCAN without spin–orbit coupling or phonons, as the bare bands' conductivity masses, averaged over each edge's carriers at 300 K", "program": "The DFT code and BoltzTraP2 26.3.1", "known_error": "We have no test on magnets or on bands as narrow as its electrons' and holes', whose masses depend strongly on the functional, and whose real carriers often hop as small polarons."}, "notes": ["A carrier's mass is the harmonic mean over directions.", "The distance to the next band is the least at one k-point, among the states within 0.1 eV of the edge.", "A density-of-states mass is that of one band with both spins which would hold as many carriers.", "Spin–orbit coupling on its heavy atoms can change the masses markedly.", "The moments are held in their order, which a real crystal may have lost at 300 K. Another order, even of nearly the same energy, can halve or double a heavy mass.", "Values are capped at 50 mₑ. A heavier mass is only rough, and the interpolation's noise can make it far too light.", "Coordinates of k are in the reciprocal axes of the conventional cell.", "The remaining notes are on the crystal's structure and ground state.", "r²SCAN puts Eu's filled 4f levels too high, which narrows the gap of a compound of divalent Eu or closes it, and its volume can be 5% too small. It also binds trivalent Eu too weakly, by about 0.6 eV for each Eu atom beyond its usual error, in our test against measurement.", "Beside the open 4f shell of trivalent Ce, Eu or Yb, the gap in r²SCAN usually opens at the 4f levels, and was 4 to 8 times too narrow in our tests on five oxides.", "r²SCAN can choose the wrong magnetic order, or give one to a crystal that really has none."], "caution": "Some of these results are doubtful; see the notes after them.", "values": {"electron_mass_mₑ": "over 50", "electron_masses_by_direction_mₑ": {"at 12° from [011]": 40, "at 8° from the normal to the bc plane": "over 50", "at 16° from [01−1]": "over 50"}, "electron_density_of_states_mass_mₑ": 12, "effective_density_of_conduction_states_at_300_K_per_cm3": 1.1e+21, "conduction_bottom_at": "zone-boundary point k = (0.5, 0, 0)", "distance_to_the_next_conduction_band_of_its_spin_eV": 0.0, "distance_to_the_conduction_bottom_of_the_other_spin_eV": 3.8, "hole_mass_mₑ": "over 50", "hole_masses_by_direction_mₑ": {"at 9° from b": 34, "at 19° from the normal to the ab plane": "over 50", "at 24° from [10−1]": "over 50"}, "hole_density_of_states_mass_mₑ": 15, "effective_density_of_valence_states_at_300_K_per_cm3": 1.5e+21, "valence_top_at": "near k = (0, 0.33, −0.08)", "distance_to_the_next_valence_band_of_its_spin_eV": 0.0, "distance_to_the_valence_top_of_the_other_spin_eV": 0.34}, "structure": {"cell": {"a": 7.187, "b": 8.881, "c": 8.571, "alpha": 99.23, "beta": 106.48, "gamma": 112.24}, "sites": [["Eu", "2i", 0.095, 0.2599, 0.2652], ["H", "2i", 0.4903, 0.75, 0.86], ["P", "2i", 0.0702, 0.6568, 0.3792], ["P", "2i", 0.2097, 0.8935, 0.187], ["P", "2i", 0.3859, 0.4184, 0.7131], ["P", "2i", 0.424, 0.1511, 0.8703], ["O", "2i", 0.0567, 0.7609, 0.0209], ["O", "2i", 0.096, 0.6965, 0.5617], ["O", "2i", 0.1644, 0.5497, 0.3135], ["O", "2i", 0.1621, 0.8373, 0.3437], ["O", "2i", 0.1817, 0.4288, 0.7436], ["O", "2i", 0.1932, 0.0262, 0.8012], ["O", "2i", 0.2346, 0.0699, 0.2108], ["O", "2i", 0.3194, 0.3033, 0.5403], ["O", "2i", 0.4413, 0.4025, 0.2319], ["O", "2i", 0.4462, 0.8125, 0.9383], ["O", "2i", 0.4495, 0.9056, 0.228], ["O", "2i", 0.4615, 0.3344, 0.8558]], "relaxed_in": "r²SCAN", "starting_structure": "a measured one from the Crystallography Open Database"}, "ground_state": {"method": "r²SCAN", "program": "dft", "energy_above_hull_meV_per_atom": 0, "magnetic_order": "ferromagnetic", "kind_of_order_is_decided_in_this_method": false}, "notes_on_the_results": {"notes": ["Electrons, whose edge lies at the zone-boundary point k = (0.5, 0, 0): 39.5 mₑ at 12° from [011], 110 at 8° from the normal to the bc plane and 180 at 16° from [01−1], with a harmonic mean of 75. Their density-of-states mass, that of one band with both spins which would hold as many carriers as all their valleys do, is 12.4 mₑ. At the edge's own wavevector, the next band of its spin lies 0.06 eV higher. Among the states within 0.1 eV of the edge, that vertical distance falls to zero. The other spin's edge lies about 3.80 eV higher.", "Holes, whose edge lies at a point near k = (0, 0.33, −0.08): 33.5 mₑ at 9° from b, 52 at 19° from the normal to the ab plane and 130 at 24° from [10−1], with a harmonic mean of 53. Their density-of-states mass, that of one band with both spins which would hold as many carriers as all their valleys do, is 15.0 mₑ. At the edge's own wavevector, the next band of its spin lies 0.04 eV lower. Among the states within 0.1 eV of the edge, that vertical distance falls to zero. The other spin's edge lies about 0.34 eV lower.", "HSE06 puts the valence top at zone-boundary point k = (0.5, −0.5, 0), so the holes' masses may differ from these.", "The gap of these bands, 0.81 eV, is well under HSE06's, 3.83, so their edges may be other states than the real ones, or have other shapes.", "A check of the slopes at some points suggests that the interpolation makes the electrons about 8% too heavy.", "The remaining notes are on the crystal's structure and ground state.", "Its Eu has a moment of about 6 μB, which marks it as trivalent, or nearly so. The real trivalent ion has no moment in its ground state, since its orbital moment, which is left out here, cancels its spin. r²SCAN also puts its one empty majority-spin 4f level at or just above the Fermi level, which closes any real gap or makes it far too narrow.", "The magnetic order is undecided, since the lowest states are too close to rank with confidence."]}, "run_times": {"this_property": ["r²SCAN single point with band energies, 5 runs (36 atoms, 96 k-points, spin-polarised): from 42 s (bands at 1 k-point) to 3.7 min (bands at 320 k-points) on 16 vCPUs (AMD EPYC), summing to 10 min.", "BoltzTraP2, band interpolation and Boltzmann transport (36 atoms, 16 bands, 137 irreducible k-points): 6 s on 4 vCPUs (Intel Xeon).", "Together these used 2.8 vCPU-hours."]}}